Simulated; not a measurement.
{"formula": "Be2SnGeP4", "space_group": "I-4", "property": "spin–orbit splittings at the band edges", "method": {"name": "r²SCAN with spin–orbit coupling", "program": "dft", "known_error": "In our tests on 11 semiconductors with no atom heavier than tellurium, r²SCAN's split-off energies were typically 5% under the measured ones (in Carrier and Wei, arXiv:cond-mat/0403409), while its gaps are usually too narrow, and its spin splittings have had only one test against measurement (Sakano et al., arXiv:1205.3005)."}, "notes": ["The bands, and so the gap, were made self-consistent with spin–orbit coupling, with no atom moved.", "Coordinates of k are in the reciprocal axes of the conventional cell.", "The remaining notes are on the crystal's structure and ground state.", "The gap in r²SCAN is typically 20 to 30% too narrow, by our tests."], "structure": {"cell": {"a": 5.297, "c": 10.645}, "sites": [["Be", "2a", 0, 0, 0], ["Be", "2c", 0, 0.5, 0.25], ["Sn", "2b", 0, 0, 0.5], ["Ge", "2d", 0, 0.5, 0.75], ["P", "8g", 0.2121, 0.2351, 0.1302]], "relaxed_in": "r²SCAN", "starting_structure": "a calculated one from the Open Quantum Materials Database"}, "values": {"r²SCAN_gap_without_the_coupling_eV": 1.16, "r²SCAN_gap_with_the_coupling_eV": 1.13, "valence_top_at": "Γ", "conduction_bottom_at": "near k = (0, 0, 0.81)", "valence_split_off_energy_eV": 0.095, "valence_spin_splitting_meV": 0, "valence_spin_splitting_coefficient_α_eV_Å": "under 0.05", "conduction_spin_splitting_meV": 0}, "ground_state": {"method": "r²SCAN", "program": "dft", "energy_above_hull_meV_per_atom": 14, "magnetic_order": "none"}, "notes_on_the_results": {"notes": ["Without the coupling, the valence edge at Γ has three levels within 153 meV. With it, the second pair of levels there lies 51 meV lower than the first, and the third 200 meV lower. That fits one threefold level which the crystal field has split, with a split-off energy of 95 meV, though the levels' orbitals weren't examined.", "Without the coupling, the conduction edge isn't a threefold level that lies clear of the other bands, so it gets no split-off energy.", "Spins at the valence edge: the band's two branches lie within 1 meV of each other. Near Γ they have no splitting that is linear in k, or one with a coefficient under 0.05 eV Å.", "Spins at the conduction edge: the band's two branches lie within 1 meV of each other. The edge lies 0.111 Å⁻¹ from the zone-boundary point k = (0, 0, 1), where time reversal makes them meet, and 74 meV lower than the band there. That is more than the splitting, so the edge has been moved by something else, and no Rashba coefficient describes it. Close to that point the band's branches part by 2αk, with α of 0.18 eV Å across [0 0 1] and next to nothing along it, which doesn't count as the edge's."]}, "run_times": {"this_property": ["r²SCAN+SOC single point with band energies (8 atoms, 75 k-points, with a search for the band edges): 29 s on 16 vCPUs (AMD EPYC)."]}}